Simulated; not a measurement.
{"reaction": "W(OiPr)5 → WH(OiPr)4 + Me2CO", "what": "β-Hydride elimination from OiPr in pentaisopropoxotungsten, in the gas", "ligands": {"OiPr": "isopropoxo"}, "about": "Each species is calculated as one uncharged molecule in vacuum, in its lowest form found, whatever its form in a real solid, liquid or vapour. Molecules are chosen to fill series, and some have never been made.", "series": ["β-Hydride elimination from OiPr in M(OiPr)5, in the gas", "β-Hydride elimination from X in WX5, in the gas"], "method": {"program": "The DFT code, in Gaussian basis sets, with all electrons and scalar relativity (X2C).", "structures": "Shapes, conformers and spins were searched with the learned potential OrbMol-v2. The lowest few of each spin were then relaxed in PBE0-D3(BJ), which also gave the harmonic vibrations. That used x2c-TZVPPall on C and H, and the energies' basis on other atoms.", "energies": "Single points on those structures, each with a search for lower electronic states, in x2c-TZVPPall (quadruple zeta from K on) with added diffuse functions, and with no counterpoise correction. Open shells are unrestricted, and so is a singlet where that lowers it. Each species has the spin that is lowest in ωB97M-V, which is the main method. ωB97M(2) is a double hybrid. Its second-order term can fail badly for a partly filled d shell, above all in the first row.", "thermal_terms": "An ideal gas at 1 bar, of rigid rotors with PBE0-D3(BJ)'s unscaled harmonic vibrations. The entropy of modes under about 100 cm⁻¹ is damped by Grimme's formula. Only one conformer counts, so entropies and free energies of floppy molecules are rough. All the methods share these terms, and the spin–orbit shift.", "charges_and_bond_orders": "Intrinsic charges and spin populations come from the DFT code's own form of intrinsic atomic orbitals, and bond orders are Wiberg–Mayer indices in similar orbitals.", "spin_orbit_coupling": "Its shift is that of self-consistent two-component PBE0, in a triple-zeta basis with spin–orbit core potentials on heavy atoms. A light degenerate radical has its first-order lowering instead, and a free F, Cl or Br atom has its hydride's shift plus that lowering (an atom's from the DFT code's built-in PBE atom)."}, "check_against_measurements": "This kind of step is unchecked, as the check had no such case. On 16 measured enthalpies of reductive elimination (of H2, CH4, SiH4 or a halogen, mostly from groups 13 and 14), ωB97M-V is off by a mean of 11 kJ/mol (3.7%), and passes the marks that were set beforehand.", "check_of_the_search": "Of 139 random reactions that were searched again, with 2.5 times the effort and other random starts, 0 of 263 species and 2 of 32 saddles came out over 4 kJ/mol lower. The largest fall in a barrier was 41 kJ/mol (13%). The reaction enthalpies moved by a mean of 0.1 kJ/mol (0.04%). That leaves out 1 whose repeat hadn't ended.", "products_less_reactants": {"enthalpy_at_298_K_kJ_per_mol": {"ωB97M-V": 162.2, "PBE0-D3(BJ)": 165.6, "r²SCAN-D4": 166.3, "ωB97M(2)": 170.9}, "agreement": "The 4 values agree on its sign. They span 9 kJ/mol, or 5% of ωB97M-V's.", "its_parts_kJ_per_mol": {"ωB97M-V electronic energy": 180.1, "spin–orbit shift": 0.1, "PBE0-D3(BJ) zero-point energy": -19.6, "heating to 298 K": 1.7}, "PBE0-D3(BJ)_entropy_at_298_K_J_per_mol_K": 194, "ωB97M-V_Gibbs_energy_at_1_bar_kJ_per_mol": {"298 K": 104, "500 K": 64, "700 K": 24}, "D3(BJ)_dispersion's_part_of_PBE0's_value_kJ_per_mol": 19.5}, "barrier": {"path": "One step, in the reactant's spin, in which a hydrogen moves from the ligand's β carbon to the centre, through a four-membered ring. No other mechanism was searched, and one may be faster.", "search": "It's the lowest found in 48 tries with the learned potential OrbMol-v2, refined in PBE0-D3(BJ). It was followed downhill to both sides in PBE0-D3(BJ) too.", "check_against_measurements": "This reaction counts as unchecked, as the check had too few cases like it. A check on 9 measured activation energies (of β-hydride elimination from alkyls of B, Al and Ga, and of the decay of SiH4, Si2H6 and GeH4) missed its marks, as only 5 gave a saddle in PBE0. With ωB97M-V added for such saddles, 9 of the same cases give one, and ωB97M-V is off by a mean of 10 kJ/mol (6.3%), and most on Si2H6, whose saddle lies under its products. Its changes between like molecules are 83% off, and too few are clear for a verdict.", "notes": ["In enthalpy the saddle lies below the separate products, so parting those takes more than this barrier."], "from_the_separate_reactants_to_the_saddle_without_tunnelling": {"enthalpy_at_298_K_kJ_per_mol": {"ωB97M-V": 150.5, "PBE0-D3(BJ)": 163.4, "r²SCAN-D4": 151.4, "ωB97M(2)": 156.8}, "agreement": "The 4 values agree on its sign. They span 13 kJ/mol, or 9% of ωB97M-V's.", "its_parts_kJ_per_mol": {"ωB97M-V electronic energy": 167.1, "spin–orbit shift": -0.2, "PBE0-D3(BJ) zero-point energy": -15.8, "heating to 298 K": -0.6}, "PBE0-D3(BJ)_entropy_at_298_K_J_per_mol_K": -10, "ωB97M-V_Gibbs_energy_at_1_bar_kJ_per_mol": {"298 K": 154, "500 K": 154, "700 K": 155}, "D3(BJ)_dispersion's_part_of_PBE0's_value_kJ_per_mol": -2.2}, "saddle_in_PBE0-D3(BJ)": {"imaginary_wavenumber_cm⁻¹": 136, "breaking": [{"bond": "C–H", "length_Å": 2.067, "order": 0.1}, {"bond": "W–O", "length_Å": 2.255, "order": 0.29}], "forming": [{"bond": "W–H", "length_Å": 1.773, "order": 0.62}], "moving_hydrogen's_intrinsic_charge_e": -0.3, "centre's_intrinsic_charge_e": 1.67, "atoms_Å": "W 0.000 0.000 0.000; C -2.081 2.495 -1.971; C -0.717 2.624 -1.329; C 0.217 3.527 -2.103; O -0.126 1.334 -1.255; H -2.569 3.471 -2.019; H -2.714 1.819 -1.395; H -1.989 2.101 -2.985; H -0.825 2.989 -0.303; H 0.347 3.158 -3.122; H 1.194 3.570 -1.621; H -0.190 4.539 -2.149; C 2.473 -0.539 -2.915; C 2.278 -1.296 -1.613; C 2.620 -2.767 -1.758; O 0.941 -1.175 -1.208; H 3.511 -0.602 -3.250; H 2.210 0.511 -2.785; H 1.830 -0.960 -3.690; H 2.935 -0.846 -0.854; H 1.988 -3.221 -2.525; H 3.665 -2.903 -2.044; H 2.442 -3.300 -0.822; C 1.307 0.078 3.321; C 1.486 -0.911 2.219; C 2.855 -1.463 1.998; O 0.503 -1.434 1.666; H 2.202 0.676 3.479; H 0.442 0.706 3.116; H 1.113 -0.500 4.232; H 1.541 0.507 0.716; H 3.134 -2.023 2.898; H 3.581 -0.659 1.880; H 2.873 -2.128 1.140; C -2.799 2.437 1.925; C -2.317 1.018 1.693; C -2.497 0.155 2.928; O -0.950 1.043 1.334; H -2.706 3.037 1.019; H -2.209 2.911 2.712; H -3.849 2.442 2.229; H -2.895 0.567 0.877; H -1.966 0.591 3.778; H -3.554 0.076 3.192; H -2.107 -0.845 2.744; C -2.448 -3.283 0.546; C -1.559 -2.557 -0.443; C -2.071 -2.652 -1.866; O -1.488 -1.195 -0.070; H -2.043 -3.194 1.555; H -2.524 -4.343 0.294; H -3.453 -2.853 0.539; H -0.551 -2.984 -0.403; H -3.064 -2.202 -1.941; H -2.139 -3.694 -2.185; H -1.395 -2.124 -2.540"}}, "rates": {"method": "Transition-state theory for this one path, with no tunnelling or recrossing. It's capped where the step or its reverse would outrun the collisions of hard spheres 5 Å across. It's the forward rate alone, in the high-pressure limit, so a small molecule at a reactor's pressure can be far slower, and a surface far faster. The rates aren't checked against measurements, and an error of 10 kJ/mol changes one 8-fold at 300 °C. The methods share their entropies, whose error can be tenfold too, and isn't in the spread.", "200 °C": {"log10_of_the_rate_per_s": {"ωB97M-V": -4.0, "PBE0-D3(BJ)": -5.5, "r²SCAN-D4": -4.1, "ωB97M(2)": -4.7}, "spread_across_methods_in_powers_of_ten": 1.4, "in_ωB97M-V": {"set_by": "the saddle", "ΔH_kJ_per_mol": 151, "log10_of_the_prefactor_of_exp(−ΔH/RT)_per_s": 12.6}}, "300 °C": {"log10_of_the_rate_per_s": {"ωB97M-V": -1.0, "PBE0-D3(BJ)": -2.2, "r²SCAN-D4": -1.1, "ωB97M(2)": -1.6}, "spread_across_methods_in_powers_of_ten": 1.2, "in_ωB97M-V": {"set_by": "the saddle", "ΔH_kJ_per_mol": 151, "log10_of_the_prefactor_of_exp(−ΔH/RT)_per_s": 12.7}}, "400 °C": {"log10_of_the_rate_per_s": {"ωB97M-V": 1.1, "PBE0-D3(BJ)": 0.1, "r²SCAN-D4": 1.1, "ωB97M(2)": 0.7}, "spread_across_methods_in_powers_of_ten": 1.0, "in_ωB97M-V": {"set_by": "the saddle", "ΔH_kJ_per_mol": 150, "log10_of_the_prefactor_of_exp(−ΔH/RT)_per_s": 12.8}}}, "species": [{"species": "W(OiPr)5", "name": "pentaisopropoxotungsten", "formula": "C15H35O5W", "spin": "doublet", "⟨S²⟩_in_ωB97M-V": 0.753, "starts_relaxed": {"by the learned potential": 56, "by DFT, until clearly higher": 2}, "in_PBE0-D3(BJ)": {"bonds_to_the_centre": [{"ligand": "OiPr", "count": 1, "distances_Å": {"W–O": 1.851}, "bond_order": 0.97, "relaxed_force_constant_N_per_m": 418, "ligand's_intrinsic_charge_e": -0.3}, {"ligand": "OiPr", "count": 1, "distances_Å": {"W–O": 1.927}, "bond_order": 0.82, "relaxed_force_constant_N_per_m": 344, "ligand's_intrinsic_charge_e": -0.4}, {"ligand": "OiPr", "count": 2, "distances_Å": {"W–O": 1.884}, "bond_order": 0.92, "relaxed_force_constant_N_per_m": 381, "ligand's_intrinsic_charge_e": -0.34}, {"ligand": "OiPr", "count": 1, "distances_Å": {"W–O": 1.94}, "bond_order": 0.79, "relaxed_force_constant_N_per_m": 321, "ligand's_intrinsic_charge_e": -0.41}], "angles_degrees": {"O–W–O": [87, 88, 89, 94, 95, 119, 120, 121, 171]}, "centre's_charge_e": {"intrinsic": 1.81, "Bader": 2.79}, "centre's_intrinsic_spin_population": 0.88, "dipole_moment_D": 1.29, "highest_filled_level_eV": -4.53, "orbital_gap_eV": 3.35, "zero_point_energy_kJ_per_mol": 1290.0, "entropy_at_298_K_J_per_mol_K": 799, "strongest_harmonic_infrared_bands_[cm⁻¹,km/mol]": [[999, 706], [1012, 240], [1137, 306], [1149, 208], [3129, 331]], "atoms_Å": "W 0.000 0.000 0.000; C -1.363 2.863 -2.613; C -0.347 2.579 -1.532; C 1.005 3.196 -1.813; O -0.195 1.166 -1.424; H -1.524 3.938 -2.707; H -2.317 2.391 -2.377; H -1.014 2.478 -3.574; H -0.719 2.939 -0.566; H 1.406 2.822 -2.757; H 1.712 2.955 -1.017; H 0.921 4.282 -1.879; C 2.454 -0.997 -2.732; C 2.180 -1.610 -1.372; C 2.468 -3.097 -1.346; O 0.827 -1.402 -1.032; H 3.502 -1.125 -3.010; H 2.226 0.070 -2.725; H 1.832 -1.473 -3.493; H 2.808 -1.112 -0.621; H 1.840 -3.615 -2.074; H 3.514 -3.297 -1.586; H 2.257 -3.508 -0.357; C 1.408 -0.282 3.434; C 1.814 0.654 2.316; C 3.286 1.003 2.353; O 1.553 0.024 1.065; H 1.602 0.174 4.407; H 0.343 -0.511 3.368; H 1.970 -1.216 3.370; H 1.212 1.565 2.376; H 3.895 0.100 2.278; H 3.534 1.513 3.286; H 3.546 1.661 1.522; C -3.115 1.769 0.831; C -2.105 1.247 1.836; C -2.066 2.090 3.094; O -0.812 1.217 1.273; H -3.118 1.146 -0.065; H -2.877 2.796 0.544; H -4.122 1.758 1.255; H -2.384 0.218 2.095; H -1.785 3.118 2.853; H -3.041 2.105 3.585; H -1.333 1.692 3.798; C -2.372 -3.244 1.117; C -1.615 -2.544 0.009; C -2.368 -2.538 -1.303; O -1.394 -1.199 0.428; H -1.808 -3.208 2.050; H -2.546 -4.290 0.858; H -3.339 -2.763 1.280; H -0.644 -3.025 -0.140; H -3.324 -2.022 -1.190; H -2.564 -3.559 -1.638; H -1.781 -2.033 -2.072"}}, {"species": "WH(OiPr)4", "name": "hydridotetraisopropoxotungsten", "formula": "C12H29O4W", "spin": "doublet", "⟨S²⟩_in_ωB97M-V": 0.754, "starts_relaxed": {"by the learned potential": 52, "by DFT, until clearly higher": 3}, "in_PBE0-D3(BJ)": {"bonds_to_the_centre": [{"ligand": "H", "count": 1, "distances_Å": {"W–H": 1.696}, "bond_order": 0.85, "relaxed_force_constant_N_per_m": 234, "ligand's_intrinsic_charge_e": -0.2}, {"ligand": "OiPr", "count": 1, "distances_Å": {"W–O": 1.915}, "bond_order": 0.86, "relaxed_force_constant_N_per_m": 362, "ligand's_intrinsic_charge_e": -0.39}, {"ligand": "OiPr", "count": 1, "distances_Å": {"W–O": 1.945}, "bond_order": 0.79, "relaxed_force_constant_N_per_m": 313, "ligand's_intrinsic_charge_e": -0.43}, {"ligand": "OiPr", "count": 1, "distances_Å": {"W–O": 1.872}, "bond_order": 0.96, "relaxed_force_constant_N_per_m": 376, "ligand's_intrinsic_charge_e": -0.31}, {"ligand": "OiPr", "count": 1, "distances_Å": {"W–O": 1.845}, "bond_order": 1.01, "relaxed_force_constant_N_per_m": 430, "ligand's_intrinsic_charge_e": -0.28}], "angles_degrees": {"H–W–O": [85, 91, 111, 114], "O–W–O": [86, 88, 93, 96, 135, 171]}, "centre's_charge_e": {"intrinsic": 1.59, "Bader": 2.57}, "centre's_intrinsic_spin_population": 0.92, "dipole_moment_D": 2.88, "highest_filled_level_eV": -4.82, "orbital_gap_eV": 3.63, "zero_point_energy_kJ_per_mol": 1050.9, "entropy_at_298_K_J_per_mol_K": 697, "strongest_harmonic_infrared_bands_[cm⁻¹,km/mol]": [[615, 233], [1003, 510], [1015, 195], [1149, 286], [3129, 208]], "atoms_Å": "W 0.000 0.000 0.000; H 0.355 1.516 -0.674; C 0.204 1.327 4.050; C 0.166 0.209 3.029; C -0.890 -0.831 3.358; O -0.065 0.764 1.755; H 0.957 2.065 3.774; H -0.765 1.828 4.096; H 0.443 0.940 5.043; H 1.147 -0.286 2.999; H -0.871 -1.649 2.634; H -0.722 -1.254 4.351; H -1.884 -0.379 3.336; C -0.716 0.376 -3.659; C 0.593 -0.065 -3.031; C 1.347 -1.033 -3.921; O 0.352 -0.682 -1.787; H -0.541 0.875 -4.615; H -1.362 -0.487 -3.836; H -1.240 1.072 -3.001; H 1.215 0.826 -2.870; H 0.751 -1.934 -4.085; H 2.290 -1.327 -3.458; H 1.567 -0.582 -4.891; C 1.347 -3.289 0.135; C 2.202 -2.045 0.031; C 3.519 -2.178 0.764; O 1.511 -0.936 0.589; H 1.878 -4.155 -0.264; H 0.427 -3.165 -0.440; H 1.093 -3.491 1.178; H 2.380 -1.826 -1.026; H 4.112 -2.988 0.335; H 4.092 -1.253 0.694; H 3.347 -2.397 1.820; C -2.902 -2.503 0.041; C -2.591 -1.317 -0.847; C -3.835 -0.601 -1.323; O -1.800 -0.386 -0.119; H -3.504 -3.234 -0.502; H -3.457 -2.182 0.924; H -1.984 -2.994 0.370; H -1.997 -1.644 -1.707; H -4.416 -0.241 -0.472; H -3.571 0.251 -1.949; H -4.458 -1.280 -1.908"}}, {"species": "Me2CO", "name": "acetone", "formula": "C3H6O", "smiles": "CC(C)=O", "spin": "singlet"}], "run_times": ["search over shapes, conformers and spins, with the learned potential OrbMol-v2, 3 runs (10 to 56 atoms): 17 to 2,154 s each on 4 vCPUs (AMD EPYC, Intel Xeon).", "PBE0-D3(BJ) relaxations and vibrations, in the DFT code, 2 runs (46 to 56 atoms): 3,320 to 3,797 s each on 32 vCPUs (AMD EPYC, Intel Xeon).", "single points in four functionals, with PBE0's charges and bond orders, in the DFT code, 3 runs (46 to 56 atoms): 492 to 949 s each on 32 vCPUs (AMD EPYC).", "PBE0-D3(BJ) relaxations and vibrations, in the DFT code (10 atoms): 15 s on 4 vCPUs (AMD EPYC).", "single points in four functionals, with PBE0's charges and bond orders, in the DFT code (10 atoms): 29 s on 4 vCPUs (AMD EPYC).", "PBE0 single points without and with spin–orbit coupling, in the DFT code, 3 runs (46 to 56 atoms): 463 to 617 s each on 16 vCPUs (AMD EPYC).", "PBE0 single points without and with spin–orbit coupling, in the DFT code (10 atoms): 5 s on 4 vCPUs (AMD EPYC).", "search for the saddle point, with the learned potential OrbMol-v2 (56 atoms): 5,037 s on 4 vCPUs (AMD EPYC).", "PBE0-D3(BJ) saddle search and vibrations, in the DFT code (56 atoms): 5,642 s on 32 vCPUs (AMD EPYC)."]}